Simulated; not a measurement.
{"formula": "KLi6UO6", "space_group": "R-3m", "property": "effective masses", "method": {"name": "r²SCAN+U without spin–orbit coupling or phonons, as the bare bands' conductivity masses, averaged over each edge's carriers at 300 K", "program": "The DFT code and BoltzTraP2 26.3.1"}, "notes": ["A carrier's mass is the harmonic mean over directions.", "The distance to the next band is the least at one k-point, among the states within 0.1 eV of the edge.", "A density-of-states mass is that of one band with both spins which would hold as many carriers.", "The moments are held in their order, which a real crystal may have lost at 300 K. Another order, even of nearly the same energy, can halve or double a heavy mass.", "Values are capped at 50 mₑ. A heavier mass is only rough, and the interpolation's noise can make it far too light.", "These masses can depend strongly on the U, and with the same U two codes differed by a quarter in one of our tests. Real carriers in such a crystal may hop as small polarons, which are left out.", "In reality an actinide's 5f bands are much changed by spin–orbit coupling and by correlation, which are left out, so the figures for any edge that is made of them are only a rough guide.", "Coordinates of k are in the reciprocal axes of the conventional cell.", "The remaining notes are on the crystal's structure and ground state.", "The ground state's moments on uranium are the spins alone, without the orbital moments that spin–orbit coupling brings. The real moments on uranium, and their order, may be quite different, or they may vanish.", "In our tests on UO₂, CeO₂ and CeF₃, the gap in r²SCAN+U was about 1 to 3 eV too narrow (against the measured gaps in Chen and Kaltsoyannis, J. Phys. Chem. C 126, 11426, 2022; Lukens et al., Chemical Science, 2023; and Itoh et al., Journal of Luminescence, 2009).", "With spin–orbit coupling a gap in r²SCAN+U is usually too narrow, so it needn't be nearer the real one than the gap without.", "r²SCAN+U can choose the wrong magnetic order, or give one to a crystal that really has none."], "caution": "Some of these results are doubtful; see the notes after them.", "structure": {"cell": {"a": 8.477, "c": 7.391}, "sites": [["K", "3a", 0, 0, 0], ["Li", "18g", 0.3491, 0, 0.5], ["U", "3b", 0, 0, 0.5], ["O", "18h", 0.1267, 0.8733, 0.6515]], "relaxed_in": "r²SCAN+U (U = 1 eV on uranium)", "starting_structure": "a calculated one, made by putting other elements into a structure from the Materials Project or the Crystallography Open Database and relaxing it with the learned potential PET-OMat"}, "values": {"electron_mass_mₑ": 4.9, "electron_masses_by_direction_mₑ": {"in the ab plane": 3.8, "along c": 12}, "electron_density_of_states_mass_mₑ": 6.3, "effective_density_of_conduction_states_at_300_K_per_cm3": 4e+20, "conduction_bottom_at": "zone-boundary point k = (0.5, 0, 0.5)", "distance_to_the_next_conduction_band_of_its_spin_eV": 0.02, "distance_to_the_conduction_bottom_of_the_other_spin_eV": 0.18, "hole_mass_mₑ": "over 50", "hole_masses_by_direction_mₑ": {"in the ab plane": "over 50", "along c": 47}, "hole_density_of_states_mass_mₑ": 20, "effective_density_of_valence_states_at_300_K_per_cm3": 2.3e+21, "valence_top_at": "Γ", "distance_to_the_next_valence_band_of_its_spin_eV": 1.27, "distance_to_the_valence_top_of_the_other_spin_eV": 1.21}, "ground_state": {"method": "r²SCAN+U", "program": "dft", "energy_above_hull_meV_per_atom": 0, "magnetic_order": "ferromagnetic", "kind_of_order_is_decided_in_this_method": false}, "notes_on_the_results": {"notes": ["Holes, whose edge lies at Γ: 150 mₑ in the ab plane and 47.0 along c, with a harmonic mean of 88. Their density-of-states mass, that of one band with both spins which would hold as many carriers as all their valleys do, is 20.4 mₑ. At the edge's own wavevector, the next band of its spin lies 1.54 eV lower. Among the states within 0.1 eV of the edge, that vertical distance falls to about 1.27 eV. The other spin's edge lies about 1.21 eV lower.", "The remaining notes are on the crystal's structure and ground state.", "The magnetic order is undecided, since the lowest states are too close to rank with confidence.", "The gap depends on the order: in r²SCAN+U and on the same k-points, another state, with opposed spins and no net moment, has a gap that is 0.07 eV wider."], "on_the_method": {"known_error": "We have no test on magnets or on bands as narrow as its electrons' and holes', whose masses depend strongly on the functional and the U, and whose real carriers often hop as small polarons."}}, "run_times": {"this_property": ["r²SCAN+U single point with band energies, 5 runs (14 atoms, 432 k-points, spin-polarised): from 9 s (bands at 47 k-points) to 36 s (bands at 215 k-points) on 16 vCPUs, summing to 97 s.", "BoltzTraP2, band interpolation and Boltzmann transport (14 atoms, 10 bands, 268 irreducible k-points): 7 s on 4 vCPUs (Intel Xeon).", "Together these used 26 vCPU-minutes."]}}